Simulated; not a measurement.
{"material": "amorphous Zr₅₄Hf₃₈Ba₈ oxynitride with 50% N", "nominal_atomic_percent": {"Ba": 3.15, "Hf": 14.98, "N": 30.28, "O": 30.28, "Zr": 21.29}, "how_its_cells_were_made": "The learned potential PET-MAD-S 1.6 cooled 6 melts of about 99 atoms (starting temperature 4300 to 4500 K) at 95 to 290 K/ps, with its pressure corrected to DFT's, to 45% of their starting temperature, and then to 300 K in a few ps. VASP, in r²SCAN+rVV10 without spin, then relaxed each glass's atoms and volume at 0 K. Springs kept the hot anions from pairing. So fast a quench leaves more disorder than a real glass has, and the composition may really crystallise or unmix.", "cell": "Number 6 of 6. One cell's values scatter about the glass's.", "atoms_in_the_cell": {"Ba": 3, "Hf": 14, "N": 30, "O": 30, "Zr": 22}, "structure": {"method": "A learned potential's quench, last relaxed in r²SCAN+rVV10 by our DFT code.", "cubic_cell_side_angstrom": 11.126, "positions_angstrom": {"Ba": [[9.22, 4.83, 5.2], [0.42, 8.94, 3.07], [2.24, 5.39, 6.51]], "Hf": [[9.85, 6.71, 8.42], [7.07, 1.43, 8.12], [9.55, 9.02, 0.23], [4.66, 0.09, 2.89], [7.85, 3.43, 10.46], [4.37, 10.29, 9.05], [10.12, 0.48, 7.97], [6.67, 10.35, 0.48], [4.98, 5.6, 3.73], [5.02, 3.81, 8.52], [9.13, 8.97, 5.75], [5.92, 7.18, 7.18], [7.56, 4.57, 2.26], [3.17, 2.87, 3.34]], "N": [[10.63, 2.18, 6.66], [7.69, 8.73, 10.64], [3.85, 4.46, 2.2], [6.39, 3.56, 1.01], [6.56, 3.21, 7.18], [0.4, 10.08, 0.4], [5.29, 7.08, 10.89], [9.55, 10.46, 9.66], [0.78, 4.28, 0.74], [2.92, 9.23, 10.37], [4.35, 1.55, 4.46], [7.2, 8.81, 6.54], [1.14, 2.93, 3.81], [6.75, 4.33, 4.13], [10.18, 8.45, 7.44], [3.56, 7.14, 2.81], [1.93, 8.16, 5.25], [3.46, 1.44, 1.84], [8.33, 11.05, 7.11], [3.91, 3.6, 10.41], [7.8, 6.97, 8.36], [6.29, 2.15, 9.83], [10.52, 7.41, 10.32], [6.34, 0.82, 1.89], [5.0, 8.5, 8.38], [5.07, 7.02, 5.24], [2.93, 6.44, 0.13], [5.9, 9.13, 1.97], [4.47, 5.76, 8.06], [7.97, 9.98, 4.05]], "O": [[8.73, 10.8, 1.18], [0.37, 6.7, 1.99], [8.85, 7.37, 4.58], [0.85, 1.54, 0.9], [2.91, 1.1, 10.14], [10.73, 10.35, 5.42], [1.84, 0.29, 5.44], [9.24, 2.47, 0.69], [6.53, 6.32, 2.42], [5.44, 0.48, 7.12], [3.72, 2.72, 7.28], [0.12, 1.8, 9.53], [9.1, 8.0, 1.9], [1.81, 7.73, 8.28], [6.49, 10.69, 9.32], [9.55, 4.69, 9.66], [0.72, 10.53, 8.29], [8.87, 2.15, 8.91], [3.09, 9.88, 2.26], [4.06, 4.18, 4.86], [6.44, 4.82, 9.82], [9.98, 1.43, 3.35], [4.74, 10.83, 0.04], [8.3, 5.52, 0.53], [7.15, 1.35, 4.74], [1.39, 3.99, 8.83], [10.63, 5.26, 7.22], [4.81, 10.12, 4.72], [9.62, 4.47, 2.58], [3.13, 10.39, 7.42]], "Zr": [[10.39, 5.76, 0.6], [10.64, 3.49, 8.35], [7.91, 9.37, 8.57], [3.76, 8.35, 4.45], [4.82, 5.07, 0.35], [5.85, 2.94, 5.29], [10.25, 0.77, 11.05], [2.19, 5.76, 1.78], [8.08, 0.63, 3.05], [5.03, 1.99, 0.36], [1.89, 2.93, 10.44], [0.85, 9.01, 9.61], [10.99, 2.98, 2.14], [1.31, 9.56, 6.53], [0.18, 1.37, 4.97], [2.38, 11.04, 0.58], [3.57, 0.98, 6.33], [3.58, 7.21, 9.3], [4.1, 8.26, 1.09], [7.2, 6.75, 10.35], [7.52, 8.12, 3.05], [6.62, 10.57, 5.67]]}}, "density": {"method": "The volume that VASP's r²SCAN+rVV10 gave after the learned potential's quench.", "known_error": "It was 4% from the measured density (root mean square) in 45 oxide glasses and dense films.", "g_per_cm3": 7.02}, "thermal_conductivity": {"method": "Calculated by the harmonic theory of Allen and Feldman, in r²SCAN+rVV10 without spin, by our plane-wave PAW DFT code. That relaxed the cell's atoms again at its volume, to 0.003 eV/Å, and found its force constants by perturbation theory, at 500 eV and Γ. They were interpolated to 4×4×4 wavevectors, with the long-ranged forces of the Born charges. A mode's diffusivity sums its couplings to the others by the heat flux, and we gave that sum's delta function a Gaussian's standard deviation of 1.1 meV, which is four spacings of the lower half of the modes. The modes have Bose–Einstein statistics, and the structure is frozen at every temperature. Anharmonicity, the long free paths of sound waves, any electrons' heat and a film's interfaces are left out.", "known_error": "It usually reads low, and it failed its check on films. For about 55 bulk oxide glasses at room temperature, it gave a median 0.8 of the measured value, and 0.65 to 1.1 for eight in ten. About a quarter of those were measured as diffusivities, which we multiplied by our own heat capacities. For 19 oxide and nitride films the median was 0.8 too, but that range was 0.5 to 1.6, and it predicted the changes between one laboratory's films no better than assuming none. In–Zn and In–Ga–Zn oxides read 0.45 to 0.75, and no oxide of Hf or Zr could be checked. Other temperatures are nearly unchecked, and the cold values can be much lower still, as Si₃N₄'s was at 100 K.", "at_300_k_w_per_m_k": 0.796, "along_x_y_and_z_at_300_k_w_per_m_k": [0.804, 0.769, 0.815], "by_temperature_w_per_m_k": {"100 K": 0.402, "150 K": 0.549, "200 K": 0.659, "250 K": 0.739, "300 K": 0.796, "400 K": 0.867, "500 K": 0.906, "600 K": 0.93}}, "dielectric_response": {"method": "Perturbation theory in r²SCAN+rVV10 by our DFT code, on a shifted 2×2×2 mesh, with the ions' part from the harmonic modes at Γ. One soft mode can dominate that part in a cell.", "known_error": "These weren't themselves checked against measurements. In 356 oxide cells both constants were a median 2% above those of a method in VASP, whose static constant erred by about 25% against measured oxides. That one was 1.6 to 1.8 times too high for five of nine films with much La or Zr, and only 0.4 to 0.6 of the four highest measured constants, those of Nb₂O₅, SrTa₂O₆, LaLuO₃ and a bismuth borate.", "electronic_dielectric_constant": 5.99, "static_dielectric_constant": 26.9, "mean_born_charges_e": {"Ba": 2.94, "Hf": 4.69, "N": -3.33, "O": -2.75, "Zr": 4.91}}, "notes_on_the_results": {"remarks": ["1 of the 6 melts showed Bragg peaks at first, and ended amorphous only when cooled again, faster."]}, "run_times": ["r²SCAN+rVV10 relaxation, perturbation theory with a field and Allen–Feldman sums in our DFT code (99 atoms): 726 s on 16 vCPUs (AMD EPYC)."]}